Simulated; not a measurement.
{"formula": "TiPdAuZn", "space_group": "F-43m", "property": "plasma frequency and Fermi velocity", "method": {"name": "r²SCAN", "program": "The DFT code and BoltzTraP2 26.3.1", "known_error": "In our tests on 28 metals, its plasma frequencies missed the measured ones by 13% in the median and were mostly too high, most of all in the magnets Fe and FeSn, at 1.7 and 2.6 times the measured."}, "notes": ["BoltzTraP2 interpolated the bands from 120 irreducible k-points. The sums over the Fermi surface are at 300 K, without spin–orbit coupling. The plasma frequency is Drude's, unscreened. All electrons are taken to have one mean free path λ, which isn't calculated. Correlations that make electrons heavier are left out."], "structure": {"cell": {"a": 6.276}, "sites": [["Ti", "4a", 0, 0, 0], ["Pd", "4c", 0.25, 0.25, 0.25], ["Au", "4d", 0.75, 0.75, 0.75], ["Zn", "4b", 0.5, 0.5, 0.5]], "relaxed_in": "r²SCAN", "starting_structure": "a calculated one from the Open Quantum Materials Database"}, "values": {"plasma_frequency_eV": 4.81, "rms_fermi_velocity_1e5_m_per_s": 4.32, "resistivity_times_mean_free_path_1e-16_ohm_m2": 9.75}, "ground_state": {"method": "r²SCAN", "program": "dft", "energy_above_hull_meV_per_atom": 56, "magnetic_order": "none"}, "notes_on_the_results": {"notes": ["On their own k-mesh, these sums have 0.73 states per eV and atom at the Fermi level."]}, "run_times": {"this_property": ["r²SCAN single point with band energies, 3 runs (4 atoms, 9×9×9 k-mesh): from 7 s (bands at 56 k-points) to 14 s (bands at 320 k-points) on 4 vCPUs, summing to 32 s.", "BoltzTraP2, band interpolation and Boltzmann transport, 2 runs (4 atoms, 4 bands): 6 s (120 irreducible k-points) and 7 s (56 irreducible k-points) on 4 vCPUs (AMD EPYC).", "Together these used 3.0 vCPU-minutes."]}}